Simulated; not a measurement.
{"formula": "Ti2VCl6", "space_group": "C2/m", "property": "altermagnetism and spin splitting", "method": {"name": "r²SCAN+U+rVV10 (U = 1.4 eV on Ti and 1 eV on V)", "program": "dft", "known_error": "Its classing of a given order agreed with a second analysis for all 137 antiferromagnets in our tests, so it is as sure as the calculated order and structure."}, "notes": ["The remaining notes are on the crystal's structure and ground state.", "In our tests on five chlorides and bromides, the gap in r²SCAN with a U was up to 1.5 eV too narrow.", "r²SCAN+U+rVV10 can choose the wrong magnetic order, or give one to a crystal that really has none."], "caution": "The crystal's structure or ground state is in some doubt; see the notes after the results.", "structure": {"cell": {"a": 13.153, "b": 3.684, "c": 8.611, "beta": 104.17}, "sites": [["Ti", "4i", 0.3338, 0, 0.6689], ["V", "2a", 0, 0, 0], ["Cl", "4i", 0.0285, 0, 0.2975], ["Cl", "4i", 0.3033, 0, 0.3635], ["Cl", "4i", 0.3679, 0, 0.9745]], "relaxed_in": "r²SCAN+U+rVV10 (U = 1.4 eV on Ti and 1 eV on V)", "starting_structure": "a calculated one from the Alexandria database"}, "values": {"is_altermagnet": false, "largest_spin_moment_within_a_sphere_μB": 2.48}, "ground_state": {"method": "r²SCAN+U+rVV10", "program": "dft", "energy_above_hull_meV_per_atom": 1, "magnetic_order": "antiferromagnetic"}, "notes_on_the_results": {"notes": ["In the calculated order, spins are opposed in all of the Ti–V pairs at 3.64 Å and in half of the Ti–Ti pairs at 3.68 Å. The real crystal's pattern can be another.", "It isn't an altermagnet, since a translation takes one spin's atoms to the other's, which makes the two spins' bands the same at every k-point. None of the orders that were searched is one.", "The remaining notes are on the crystal's structure and ground state.", "The crystal's relaxation moved far from the starting structure."]}}